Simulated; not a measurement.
{"formula": "RbAgMnCl5", "space_group": "C2/c", "property": "effective masses", "method": {"name": "r²SCAN+U+rVV10 without spin–orbit coupling or phonons, as the bare bands' conductivity masses, averaged over each edge's carriers at 300 K", "program": "The DFT code and BoltzTraP2 26.3.1"}, "notes": ["A carrier's mass is the harmonic mean over directions.", "The distance to the next band is the least at one k-point, among the states within 0.1 eV of the edge.", "The moments are held in their order, which a real crystal may have lost at 300 K. Another order, even of nearly the same energy, can halve or double a heavy mass.", "Values are capped at 50 mₑ. A heavier mass is only rough, and the interpolation's noise can make it far too light.", "These masses can depend strongly on the U, and with the same U two codes differed by a quarter in one of our tests. Real carriers in such a crystal may hop as small polarons, which are left out.", "Coordinates of k are in the reciprocal axes of the conventional cell.", "The remaining notes are on the crystal's structure and ground state.", "In our tests on five chlorides and bromides, the gap in r²SCAN with a U was up to 1.5 eV too narrow.", "r²SCAN+U+rVV10 can choose the wrong magnetic order, or give one to a crystal that really has none."], "caution": "Some of these results are doubtful; see the notes after them.", "values": {"electron_mass_mₑ": 1.3, "electron_masses_by_direction_mₑ": {"along c": 0.43, "along b": 45, "normal to the bc plane": "over 50"}, "electron_density_of_states_mass_mₑ": 5.6, "effective_density_of_conduction_states_at_300_K_per_cm3": 3.4e+20, "conduction_bottom_at": "near k = (0.32, 0.1, −0.52)", "distance_to_the_next_conduction_band_of_its_spin_eV": 4.25, "hole_mass_mₑ": 4.6, "hole_masses_by_direction_mₑ": {"at 7° from c": 2.4, "along b": 6.9, "at 7° from the normal to the bc plane": 13}, "hole_density_of_states_mass_mₑ": 8.4, "effective_density_of_valence_states_at_300_K_per_cm3": 6.1e+20, "valence_top_at": "near k = (0.16, 0.17, −0.51)", "distance_to_the_next_valence_band_of_its_spin_eV": 0.09}, "structure": {"cell": {"a": 9.016, "b": 11.623, "c": 9.026, "beta": 110.5}, "sites": [["Rb", "4e", 0, 0.3571, 0.25], ["Ag", "4a", 0, 0, 0], ["Mn", "4e", 0, 0.7, 0.25], ["Cl", "4e", 0, 0.0709, 0.25], ["Cl", "8f", 0.1228, 0.1907, 0.6022], ["Cl", "8f", 0.1778, 0.4125, 0.95]], "relaxed_in": "r²SCAN+U+rVV10 (U = 1.7 eV on Mn)", "starting_structure": "a calculated one from the Alexandria database"}, "ground_state": {"method": "r²SCAN+U+rVV10", "program": "dft", "energy_above_hull_meV_per_atom": 77, "magnetic_order": "antiferromagnetic"}, "notes_on_the_results": {"notes": ["The conduction band comes within 0.02 eV of its bottom at a point near k = (0.16, 0.17, −0.51) too.", "Electrons, whose edge lies at a point near k = (0.32, 0.1, −0.52): 0.43 mₑ along c, 45.4 along b and 95 normal to the bc plane, with a harmonic mean of 1.27. Their band comes within 0.02 eV of that edge at a point near k = (0.16, 0.17, −0.51), where the gap counts as direct. Their density-of-states mass, with all bands and valleys, is 5.63 mₑ. At the edge's own wavevector, the next band of its spin lies 4.40 eV higher. Among the states within 0.1 eV of the edge, that vertical distance falls to about 4.25 eV.", "HSE06 puts the conduction bottom near k = (0.16, 0.17, −0.51), so the electrons' masses may differ from these.", "HSE06 puts the valence top at Γ, so the holes' masses may differ from these.", "The gap of these bands, 0.33 eV, is well under HSE06's, 1.14, so their edges may be other states than the real ones, or have other shapes.", "The real crystal may be a metal, without these band edges.", "The remaining notes are on the crystal's structure and ground state.", "The crystal's relaxation moved far from the starting structure."], "on_the_method": {"known_error": "We have no test on magnets or on bands as narrow as its holes', whose masses depend strongly on the functional and the U, and whose real carriers often hop as small polarons."}}, "run_times": {"this_property": ["r²SCAN+U+rVV10 single point with band energies, 6 runs (16 atoms, 100 k-points, spin-polarised): from 67 s (bands at 2 k-points) to 2.8 min (bands at 320 k-points) on 16 vCPUs (Intel Xeon), summing to 14 min.", "BoltzTraP2, band interpolation and Boltzmann transport (16 atoms, 8 bands, 572 irreducible k-points): 8 s on 4 vCPUs (Intel Xeon).", "Together these used 3.8 vCPU-hours."]}}